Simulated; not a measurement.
{"formula": "KTaO3", "space_group": "Pm-3m", "property": "sound speeds, the Debye temperature, and rough estimates of the thermal conductivity", "method": {"name": "Christoffel's equation for sound, starting from the crystal as relaxed in LAK", "program": "VASP 6.6.1", "run_in": "LAK", "by_quantity": ["Debye temperature, longitudinal speed of sound, transverse speed of sound: LAK, from the elastic constants"], "in_general": "The elastic constants, from strained cells in the ground state's own method, give the speeds and the Debye temperature. Cahill's model gives the conductivity of a glass, and Slack's formula a rough one for the crystal, with no scattering calculated and the anharmonicity guessed from Poisson's ratio. In our test on 51 measured crystals, with r²SCAN's elastic constants, Slack's was typically off by a factor of 2.6, either way. The ground state's own program gives the stresses. Our own scripts fit the elastic constants to them, and apply the published formulas."}, "values": {"longitudinal_sound_speed_of_a_polycrystal_in_km/s": 7.5, "shear_sound_speed_of_a_polycrystal_in_km/s": 4.41, "Debye_mean_of_the_sound_speeds_in_km/s": 4.86, "highest_sound_speed_in_any_direction_in_km/s": 8.12, "lowest_sound_speed_in_any_direction_in_km/s": 3.97, "acoustic_impedance_of_a_polycrystal_in_MRayl": 51.9, "Debye_temperature_from_the_elastic_constants_in_K": 617, "least_lattice_thermal_conductivity_at_300_K_by_Cahill's_model_in_W/(m_K)": 1.3, "lattice_thermal_conductivity_at_300_K_by_Slack's_formula_in_W/(m_K)": 53.1}, "structure": {"cell": {"a": 4.006}, "sites": [["K", "1a", 0, 0, 0], ["Ta", "1b", 0.5, 0.5, 0.5], ["O", "3c", 0, 0.5, 0.5]], "relaxed_in": "LAK", "starting_structure": "a measured one from the Crystallography Open Database"}, "notes_on_the_results": {"notes": ["Sound, from the elastic constants by VASP's LAK: in a polycrystal 7.50 km/s lengthwise and 4.41 in shear, from a bulk modulus of 210 GPa, a shear modulus of 135 GPa and a density of 6.92 g/cm³. Its acoustic impedance is 51.9 MRayl.", "The three waves' speeds in km/s are 8.12, 3.97 and 3.97 along a. Over all directions they range from 3.97 to 8.12.", "Debye temperature: 617 K, from a mean speed of 4.86 km/s, which is over the single crystal's directions and weights the slowest waves most.", "Cahill's model gives 1.30 W/(m K) at 300 K for the conductivity that its lattice would have as a glass, which is roughly the least that it could have.", "Slack's formula gives 53 W/(m K) at 300 K, for 5 atoms in the primitive cell and a Grüneisen parameter of 1.43, which is only guessed from Poisson's ratio, 0.24. No scattering of phonons was calculated."]}, "run_times": {"this_calculation": ["The learned potential PET-OMat, finite-difference Hessian to precondition DFT's relaxation, 2 runs (5 atoms): 1 s each on 4 vCPUs (AMD EPYC).", "VASP, LAK relaxation in a fixed cell for the elastic constants, 2 runs (5 atoms, 7×7×7 k-mesh, 1 step): 43 to 47 s each on 4 vCPUs (Intel Xeon).", "Together these used 6.1 vCPU-minutes."]}}